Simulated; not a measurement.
{"formula": "TbPO4", "space_group": "I4_1/amd", "property": "electric field gradients and quadrupole couplings", "method": {"name": "r²SCAN", "program": "our DFT code", "known_error": "In our tests on 74 crystals, 83 quadrupole couplings of various elements lay typically 10% from the measured ones, and within 25% four times in five, though small ones can be far off."}, "notes": ["The gradients are for atoms at rest. Vzz is the tensor's principal value of largest size. A coupling is the size of eQVzz/h, for the isotope's tabulated quadrupole moment Q (Stone, IAEA, INDC(NDS)-0833, 2021).", "Any hyperfine field from the 4f moments of Tb is left out.", "The remaining notes are on the crystal's structure and ground state.", "Tb is calculated as trivalent, with its 4f electrons held in the core, so their moment and levels are left out. Its PAW file is pslibrary's, regenerated with an added f projector that was set by agreement with VASP.", "Tb's filled 4f level can really lie above the anions' bands, and narrow the gap greatly.", "The gap in r²SCAN is usually too narrow, unless a real 4f level lies inside it."], "caution": "The crystal's structure or ground state is in some doubt; see the notes after the results.", "structure": {"origin_choice": 2, "cell": {"a": 6.925, "c": 6.044}, "sites": [["Tb", "4a", 0, 0.75, 0.125], ["P", "4b", 0, 0.25, 0.375], ["O", "16h", 0, 0.0757, 0.2164]], "relaxed_in": "r²SCAN", "starting_structure": "a measured one from the Crystallography Open Database"}, "values": {"sites": {"Tb": {"Vzz_1e21_V_per_m2": null}, "P": {"Vzz_1e21_V_per_m2": -0.91, "asymmetry": 0.0}, "O": {"Vzz_1e21_V_per_m2": 8.99, "asymmetry": 0.13, "Vzz_axis": "towards a neighbouring P", "isotope": "17O", "quadrupole_coupling_size_MHz": 5.57, "highest_NQR_line_MHz": 1.66}}}, "ground_state": {"method": "r²SCAN", "program": "our DFT code", "energy_above_hull_meV_per_atom": 0, "magnetic_order_without_4f_moments": "none"}, "notes_on_the_results": {"notes": ["In 10²¹ V/m², Vzz comes out as −6.19 (asymmetry 0.00) at Tb. That isn't given as a value, since the 4f electrons are frozen as a round shell, which leaves out their own gradient.", "Among the atoms of O, Vzz lies along 4 different directions.", "By Löwdin's projections, O's p orbital along the axis of Vzz holds 1.55 electrons, and the two across it 1.77 each on average. These counts move charge from anions to cations, so they compare only between sites with like neighbours, and to about 0.03 electron. In our tests such counts followed large changes of a gradient, but not always those of about 10%.", "The remaining notes are on the crystal's structure and ground state.", "Only estimates put some other structures of this formula higher, so one may still be lower. They rest partly on a stored DFT result in VASP's r²SCAN, shifted by a fit to the scale of our DFT code's r²SCAN, and partly on a structure that a learned potential relaxed, and DFT didn't."]}, "run_times": {"this_property": ["Our DFT code, r²SCAN single point with electric field gradients (12 atoms, 256 k-points): 6 s on 4 vCPUs (AMD EPYC).", "Our DFT code, r²SCAN single point (12 atoms, 256 k-points): 7 s on 4 vCPUs (AMD EPYC).", "Together these used 52 vCPU-seconds."]}}